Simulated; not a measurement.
{"formula": "Ba2Zn2O2TeSe", "space_group": "P3m1", "property": "spin–orbit splittings at the band edges", "method": {"name": "r²SCAN with spin–orbit coupling", "program": "dft", "known_error": "In our tests on 11 semiconductors with no atom heavier than tellurium, r²SCAN's split-off energies were typically 5% under the measured ones (in Carrier and Wei, arXiv:cond-mat/0403409), while its gaps are usually too narrow, and its spin splittings have had only one test against measurement (Sakano et al., arXiv:1205.3005)."}, "notes": ["The bands, and so the gap, were made self-consistent with spin–orbit coupling, with no atom moved.", "The remaining notes are on the crystal's structure and ground state.", "The gap of an oxide of Zn, Cd, In or tetravalent Sn in r²SCAN is often half the real one.", "With spin–orbit coupling a gap in r²SCAN is usually too narrow, so it needn't be nearer the real one than the gap without."], "structure": {"cell": {"a": 4.248, "c": 12.517}, "sites": [["Ba", "1a", 0, 0, 0], ["Ba", "1b", "1/3", "2/3", 0.4819], ["Zn", "1c", "2/3", "1/3", 0.2711], ["Zn", "1c", "2/3", "1/3", 0.7892], ["O", "1c", "2/3", "1/3", 0.4217], ["O", "1c", "2/3", "1/3", 0.9403], ["Te", "1a", 0, 0, 0.7044], ["Se", "1b", "1/3", "2/3", 0.2038]], "relaxed_in": "r²SCAN", "starting_structure": "a calculated one from the Open Quantum Materials Database"}, "values": {"r²SCAN_gap_without_the_coupling_eV": 1.48, "r²SCAN_gap_with_the_coupling_eV": 1.22, "valence_top_at": "Γ", "conduction_bottom_at": "Γ", "valence_spin_splitting_meV": 0, "valence_spin_splitting_coefficient_α_eV_Å": "under 0.05", "conduction_spin_splitting_meV": 0, "conduction_spin_splitting_coefficient_α_eV_Å": 0.13}, "ground_state": {"method": "r²SCAN", "program": "dft", "energy_above_hull_meV_per_atom": 43, "magnetic_order": "none"}, "notes_on_the_results": {"notes": ["Without the coupling, neither edge is a threefold level that lies clear of the other bands, so no split-off energy is given.", "Spins at the valence edge: the band's two branches lie within 1 meV of each other. Near Γ they have no splitting that is linear in k, or one with a coefficient under 0.05 eV Å.", "Spins at the conduction edge: the band's two branches lie within 1 meV of each other. Near Γ they part by 2αk, with a linear coefficient α of 0.13 eV Å across [0 0 1] and next to nothing along it. The spins circle round the point at right angles to k, in Rashba's pattern. Their component along any one axis makes up at most 50% of their squared length, with each direction of k weighted by its splitting squared. Rashba's pattern makes up 100% of the spins' squared length, with the same weights."]}, "run_times": {"this_property": ["r²SCAN+SOC single point with band energies (8 atoms, 54 k-points, with a search for the band edges over many further k-points): 34 s on 16 vCPUs (AMD EPYC)."]}}